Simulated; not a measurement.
{"material": "amorphous SiO₂/largely crystalline HfO₂ with an oxide layer of 50% Mo and 50% Pr", "family": "dipole layers between amorphous silica and largely crystalline hafnia", "design": {"dopant": "Pr", "codopant": "Mo", "share": 50}, "added_cations_1e14_per_cm2": {"Mo": 3.63, "Pr": 3.63}, "method": "Learned potentials made this structure. NEP89 quenched the two films, and PET-MAD relaxed them, and then, with every mass set to 25 u, melted the middle of the stack at 5000 K, held it at 3200 K for 4.5 ps, cooled it to 1400 K in 9 ps and then to 100 K, and relaxed it. r²SCAN in our DFT code at 500 eV (PAW, Γ point, dipole correction) then relaxed it for up to 12 steps, towards 0.12 eV/Å. Atoms tagged 0 stayed where the potentials put them, and those tagged 2 moved as one body. The undoped stacks' and crystalline oxides' values were calculated beforehand in our DFT code, with the same PAW files. A threshold shift is the vacuum step of a blank, which is the same stack with a layer of HfO₂, less this stack's. The learned potential is poor for open 4f shells, so it melted La in place of Pr, and only the DFT relaxation tells the two apart. There Pr is trivalent, with its 4f electrons held in the core, so their levels are left out of the gap.", "check_against_measurements": "This method missed its check: for six elements, differences between mean shifts were 0.32 V off, where 0.25 was allowed and predicting no change gives 0.44. That supports a large change's direction, and not its size. The other quantities are unchecked. No measured shift was compared for Mo. No measured shift was compared for Pr.", "limits": "There is no silicon channel, gate metal or fixed charge, and the layer was put at the interface by hand. The potentials have no explicit long-range electrostatics. PET-MAD's energies favour large dipoles more than r²SCAN's do, so it probably exaggerates differences between layers. The slab's free faces can set its gap. The melt's height is fixed by an assumed volume for each oxide, which the added thickness mostly repeats.", "note": "This is one small glass. Its step scatters from glass to glass by 0.6 to 1.2 V, depending on the layer, so only the mean of many is a prediction. A state's shares are as our DFT code divides it among the atoms, and another division would give other shares.", "caution": "Some of these results are doubtful; see the notes after them.", "zero_of_the_shifts": "The blank only adds HfO₂ to HfO₂, which should shift nothing, yet its vacuum step lies 0.26 ± 0.05 V from that of the stack with no layer, for an unknown cause. So the zero of these shifts is unsure by about that much, and those from the blank were mostly more negative than the measured ones.", "threshold_shift_of_all_cells_V": {"mean": -0.447, "standard_error": 0.077, "cells": 127, "mean_from_the_stack_with_no_layer": -0.185}, "r2SCAN": {"vacuum_step_hafnia_less_silica_eV": -2.495, "slab_gap_eV": 2.005, "highest_filled_state_shares": {"O": 0.93, "Si": 0.02, "Hf": 0.0, "Pr": 0.05, "Mo": 0.0}, "lowest_empty_state_shares": {"O": 0.38, "Si": 0.0, "Hf": 0.04, "Pr": 0.01, "Mo": 0.57}, "threshold_shift_V": 0.589, "largest_force_left_eV_per_angstrom": 0.857, "dopants": {"Mo": {"effective_coordination_number": 4.32, "oxygen_bond_angstrom": 1.815, "share_of_its_oxygens_on_Si": 0.11, "share_of_its_oxygens_on_Hf": 0.33}, "Pr": {"effective_coordination_number": 7.08, "oxygen_bond_angstrom": 2.492, "share_of_its_oxygens_on_Si": 0.29, "share_of_its_oxygens_on_Hf": 0.5}}, "Si_O_Si_bridges": 44, "oxygens_on_one_Si": 8, "O_O_bonds": 0}, "structure_from_the_learned_potentials": {"cell_angstrom": [10.5, 10.5, 30.0], "elements": "O O O O O Si O Si O O O O Si O Si O Si O Si O O O O Si O Si Si Si O Si O O O Si O Si Si O Si Si O O Si O O Si O Si O O O O O O O Si Si O O O O Si O O O O O O Si O O Si O Hf O O O O Hf Hf O O Hf O O Hf O O Hf O Hf O O O O O Hf O Hf O O O O O O O Hf O O O Hf Hf Hf O O Hf O Hf Hf O O O Hf Hf Hf O O O O O O Hf Hf Hf O O Hf O O O O O O Hf O O O O O O O O O O O Pr Mo Pr Mo Pr O Pr O O O O Mo O O Mo", "tags": "00010111010101100110000000010110111000000010110111001100010111111011110112222121121122112121222212112222122121122112121222111122211211121111121211111111111111111111111111", "positions_angstrom": [[1.98, 3.914, 7.908], [7.871, 2.614, 8.025], [5.545, 5.747, 6.529], [5.345, 8.176, 10.453], [4.013, 0.08, 5.949], [1.376, 1.509, 12.216], [3.356, 4.293, 10.555], [1.875, 4.436, 11.201], [9.98, 6.447, 5.148], [9.015, 1.014, 9.973], [4.756, 4.007, 8.297], [0.845, 8.357, 12.467], [0.583, 4.335, 8.637], [7.137, 9.828, 9.778], [4.013, 8.531, 11.287], [0.914, 9.46, 8.887], [7.845, 2.907, 6.41], [1.3, 3.044, 11.694], [2.156, 10.32, 9.525], [8.814, 4.104, 5.889], [8.344, 1.584, 5.575], [6.611, 7.559, 8.206], [1.002, 4.284, 5.494], [5.262, 9.753, 6.565], [1.362, 9.98, 6.373], [8.335, 0.04, 6.097], [10.143, 5.045, 5.988], [8.076, 0.072, 10.89], [5.351, 8.254, 5.942], [6.866, 1.968, 13.234], [0.022, 5.961, 14.96], [2.798, 0.661, 8.201], [7.568, 1.943, 14.695], [8.169, 9.045, 13.343], [2.308, 1.452, 13.586], [9.176, 7.733, 5.786], [5.084, 4.227, 6.728], [10.095, 8.07, 7.083], [2.203, 3.553, 6.319], [0.196, 9.522, 7.438], [6.27, 3.27, 6.16], [4.989, 9.603, 8.152], [5.289, 10.075, 13.496], [9.394, 0.018, 7.352], [7.426, 1.097, 11.984], [4.783, 4.027, 9.892], [2.123, 1.965, 6.014], [3.038, 6.255, 13.23], [6.543, 9.094, 13.137], [5.958, 5.019, 10.548], [6.756, 10.362, 6.436], [8.835, 9.25, 5.168], [3.628, 7.177, 12.051], [4.14, 9.654, 12.469], [10.26, 2.956, 8.81], [2.582, 0.539, 6.602], [6.294, 7.138, 6.659], [3.045, 9.12, 10.152], [7.734, 7.048, 5.978], [5.398, 1.246, 13.421], [8.22, 3.489, 10.45], [6.752, 3.679, 11.081], [6.796, 3.5, 12.698], [1.876, 5.4, 12.49], [1.816, 0.738, 10.816], [10.331, 5.324, 7.59], [5.577, 2.683, 10.445], [0.902, 5.038, 10.045], [8.825, 2.478, 9.325], [5.094, 10.043, 15.118], [3.7, 4.014, 5.911], [6.044, 8.796, 9.146], [6.963, 5.309, 15.287], [1.805, 7.294, 23.325], [5.302, 0.611, 24.852], [0.054, 0.925, 23.026], [5.301, 3.418, 24.79], [1.816, 2.645, 21.13], [8.806, 2.044, 23.32], [7.011, 3.453, 20.679], [0.531, 9.253, 15.005], [1.802, 0.612, 24.848], [3.684, 3.428, 20.652], [1.445, 5.864, 17.384], [5.306, 8.672, 24.799], [5.306, 7.295, 23.329], [5.478, 9.96, 20.304], [6.95, 4.74, 18.933], [3.556, 9.96, 24.424], [1.796, 7.919, 21.0], [0.056, 9.962, 24.422], [4.004, 2.526, 18.929], [3.554, 0.926, 23.032], [8.805, 5.859, 24.85], [5.3, 5.858, 24.852], [7.059, 8.703, 22.847], [6.958, 0.211, 16.155], [0.054, 6.178, 23.03], [8.976, 1.11, 19.18], [3.744, 7.683, 19.112], [1.803, 5.858, 24.846], [3.554, 6.178, 23.03], [1.801, 3.419, 24.785], [7.054, 6.179, 23.037], [9.04, 7.718, 13.736], [3.548, 3.448, 22.835], [0.052, 4.708, 24.414], [5.288, 7.478, 21.183], [0.054, 8.699, 22.844], [9.662, 3.412, 15.904], [5.225, 0.993, 18.78], [3.55, 4.708, 24.416], [5.303, 2.044, 23.323], [8.826, 2.149, 21.171], [5.0, 7.308, 14.98], [7.056, 9.961, 24.428], [3.29, 5.228, 19.696], [1.803, 2.043, 23.316], [7.022, 8.686, 20.716], [1.808, 8.67, 24.794], [8.803, 3.42, 24.789], [0.049, 3.449, 22.832], [1.8, 6.54, 19.187], [5.302, 6.065, 19.411], [10.341, 8.806, 20.672], [7.074, 1.961, 19.199], [7.052, 3.452, 22.837], [7.055, 0.929, 23.039], [8.806, 8.671, 24.802], [8.569, 9.934, 20.364], [5.051, 6.172, 17.299], [7.053, 4.709, 24.421], [8.848, 6.053, 19.375], [3.73, 8.884, 20.733], [8.817, 7.511, 21.222], [8.809, 0.612, 24.849], [10.481, 3.5, 20.713], [3.612, 0.297, 17.452], [5.309, 2.193, 21.203], [7.094, 7.274, 19.292], [5.398, 4.711, 20.907], [3.563, 8.702, 22.842], [8.581, 0.861, 17.198], [8.806, 7.298, 23.33], [10.099, 2.68, 18.948], [9.363, 5.249, 17.625], [1.802, 8.833, 17.622], [5.85, 1.704, 16.89], [2.889, 10.455, 19.819], [1.234, 1.075, 16.961], [0.335, 10.439, 19.383], [2.251, 7.135, 14.376], [4.096, 5.226, 13.918], [1.694, 3.776, 15.783], [8.685, 4.685, 20.829], [7.543, 3.542, 16.891], [1.86, 10.47, 18.188], [3.524, 2.021, 15.463], [0.338, 4.818, 16.248], [10.129, 1.18, 14.936], [10.411, 1.119, 12.766], [4.249, 8.46, 16.763], [8.743, 9.463, 11.869], [10.345, 7.576, 19.146], [6.127, 9.715, 17.655], [8.32, 9.976, 14.687], [0.459, 7.837, 14.012], [4.769, 3.897, 15.992], [0.525, 5.296, 20.063], [5.258, 5.578, 15.467]]}, "structure_after_r2SCAN": {"cell_angstrom": [10.5, 10.5, 30.0], "elements": "O O O O O Si O Si O O O O Si O Si O Si O Si O O O O Si O Si Si Si O Si O O O Si O Si Si O Si Si O O Si O O Si O Si O O O O O O O Si Si O O O O Si O O O O O O Si O O Si O Hf O O O O Hf Hf O O Hf O O Hf O O Hf O Hf O O O O O Hf O Hf O O O O O O O Hf O O O Hf Hf Hf O O Hf O Hf Hf O O O Hf Hf Hf O O O O O O Hf Hf Hf O O Hf O O O O O O Hf O O O O O O O O O O O Pr Mo Pr Mo Pr O Pr O O O O Mo O O Mo", "tags": "00010111010101100110000000010110111000000010110111001100010111111011110112222121121122112121222212112222122121122112121222111122211211121111121211111111111111111111111111", "positions_angstrom": [[1.98, 3.914, 7.908], [7.871, 2.614, 8.025], [5.545, 5.747, 6.529], [5.403, 8.193, 10.44], [4.013, 0.08, 5.949], [1.352, 1.386, 12.162], [3.331, 4.156, 10.536], [1.853, 4.308, 11.166], [9.98, 6.447, 5.148], [9.064, 0.996, 9.92], [4.756, 4.007, 8.297], [0.822, 7.96, 12.097], [0.583, 4.335, 8.637], [7.214, 9.798, 9.638], [3.994, 8.392, 11.184], [0.914, 9.46, 8.887], [7.845, 2.907, 6.41], [1.274, 2.927, 11.66], [2.192, 10.269, 9.49], [8.814, 4.104, 5.889], [8.344, 1.584, 5.575], [6.611, 7.559, 8.206], [1.002, 4.284, 5.494], [5.262, 9.753, 6.565], [1.362, 9.98, 6.373], [8.335, 0.04, 6.097], [10.143, 5.045, 5.988], [8.126, 0.007, 10.77], [5.351, 8.254, 5.942], [6.817, 1.756, 13.12], [0.049, 5.654, 14.433], [2.798, 0.661, 8.201], [7.618, 1.658, 14.509], [8.137, 8.844, 13.118], [2.175, 1.284, 13.593], [9.176, 7.733, 5.786], [5.084, 4.227, 6.728], [10.095, 8.07, 7.083], [2.203, 3.553, 6.319], [0.196, 9.522, 7.438], [6.27, 3.27, 6.16], [4.989, 9.603, 8.152], [5.283, 9.824, 13.385], [9.394, 0.018, 7.352], [7.351, 0.962, 11.831], [4.765, 3.95, 9.882], [2.123, 1.965, 6.014], [3.118, 6.082, 13.04], [6.532, 8.929, 12.873], [5.916, 4.93, 10.592], [6.756, 10.362, 6.436], [8.835, 9.25, 5.168], [3.634, 6.948, 11.782], [4.033, 9.399, 12.485], [10.26, 2.956, 8.81], [2.582, 0.539, 6.602], [6.294, 7.138, 6.659], [3.065, 9.024, 10.049], [7.734, 7.048, 5.978], [5.373, 0.991, 13.374], [8.21, 3.437, 10.464], [6.724, 3.581, 11.065], [6.724, 3.314, 12.674], [1.85, 5.265, 12.455], [1.925, 0.651, 10.81], [10.331, 5.324, 7.59], [5.573, 2.595, 10.379], [0.888, 5.001, 10.06], [8.832, 2.466, 9.312], [5.183, 9.638, 14.997], [3.7, 4.014, 5.911], [6.06, 8.798, 9.111], [7.184, 5.292, 15.099], [1.686, 7.088, 22.74], [5.184, 0.405, 24.267], [-0.064, 0.718, 22.441], [5.183, 3.212, 24.205], [1.702, 2.461, 20.556], [8.687, 1.838, 22.735], [6.925, 3.323, 20.113], [0.48, 8.931, 14.608], [1.684, 0.405, 24.262], [3.535, 3.238, 20.018], [1.384, 5.89, 16.822], [5.188, 8.465, 24.213], [5.187, 7.089, 22.744], [5.3, 9.79, 20.073], [6.856, 4.565, 18.381], [3.437, 9.754, 23.839], [1.684, 7.714, 20.46], [-0.062, 9.756, 23.837], [3.826, 2.332, 18.279], [3.436, 0.719, 22.447], [8.686, 5.652, 24.265], [5.181, 5.651, 24.267], [6.94, 8.497, 22.262], [6.95, -0.148, 16.022], [-0.064, 5.971, 22.445], [8.931, 0.906, 18.781], [3.636, 7.51, 18.534], [1.684, 5.652, 24.26], [3.436, 5.972, 22.445], [1.682, 3.212, 24.2], [6.935, 5.973, 22.452], [8.965, 7.461, 13.395], [3.429, 3.242, 22.25], [-0.067, 4.501, 23.829], [5.199, 7.262, 20.588], [-0.064, 8.492, 22.259], [9.755, 3.161, 15.445], [5.168, 0.796, 18.538], [3.432, 4.502, 23.831], [5.185, 1.837, 22.738], [8.738, 2.003, 20.642], [5.144, 7.089, 14.524], [6.937, 9.755, 23.843], [3.168, 5.038, 19.12], [1.685, 1.837, 22.731], [6.9, 8.569, 20.01], [1.689, 8.463, 24.208], [8.684, 3.213, 24.204], [-0.069, 3.243, 22.246], [1.693, 6.392, 18.65], [5.188, 5.876, 18.869], [10.232, 8.6, 20.126], [7.044, 1.828, 18.717], [6.934, 3.246, 22.252], [6.936, 0.723, 22.453], [8.688, 8.464, 24.217], [8.521, 9.788, 20.006], [4.843, 5.938, 16.794], [6.934, 4.502, 23.836], [8.725, 5.892, 18.823], [3.621, 8.66, 20.201], [8.663, 7.308, 20.632], [8.691, 0.406, 24.264], [10.392, 3.358, 20.152], [3.66, -0.139, 17.106], [5.16, 1.965, 20.529], [6.977, 7.069, 18.675], [5.258, 4.49, 20.339], [3.444, 8.495, 22.257], [8.628, 0.652, 16.819], [8.687, 7.091, 22.745], [10.03, 2.485, 18.427], [9.378, 5.019, 17.136], [1.615, 8.692, 17.197], [5.788, 1.343, 16.567], [2.85, 10.346, 19.436], [1.355, 0.973, 16.579], [0.296, 10.252, 18.95], [2.373, 7.014, 14.171], [4.154, 4.995, 13.654], [1.803, 3.666, 15.627], [8.587, 4.522, 20.278], [7.541, 3.235, 16.409], [1.88, 10.297, 17.782], [3.565, 1.938, 15.409], [0.328, 4.596, 15.826], [10.159, 0.837, 14.727], [10.352, 0.96, 12.546], [3.785, 8.03, 16.086], [8.784, 9.37, 11.724], [10.206, 7.408, 18.584], [6.46, 9.594, 17.816], [8.304, 9.656, 14.52], [0.354, 7.505, 13.633], [5.228, 3.604, 15.486], [0.428, 5.135, 19.516], [5.451, 5.407, 15.09]]}, "notes_on_the_results": {"known_limit": "Where our DFT code holds a lanthanide's 4f shell in the core, it uses pslibrary's PAW files with an added f projector. That projector was set by agreement with VASP, so a repeat in VASP isn't wholly independent. "}, "run_times": ["melt and quench of 2 cells with the learned potential PET-MAD, 64 runs (170 atoms): 4,188 to 8,327 s each on 4 vCPUs (AMD EPYC).", "r²SCAN relaxation in our DFT code, 128 runs (170 atoms): 178 to 1,289 s each on 16 vCPUs (AMD EPYC, Intel Xeon).", "HSE06 single point in our DFT code, 4 runs (170 atoms): 519 to 1,327 s each on 16 vCPUs (AMD EPYC, Intel Xeon)."]}